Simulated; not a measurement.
{"formula": "LaCuGaAl", "space_group": "R3m", "property": "electric field gradients and quadrupole couplings", "method": {"name": "r²SCAN", "program": "dft", "known_error": "In our tests on 74 crystals, 83 quadrupole couplings of various elements lay typically 10% from the measured ones, and within 25% four times in five, though small ones can be far off."}, "notes": ["The gradients are for atoms at rest. Vzz is the tensor's principal value of largest size. A coupling is the size of eQVzz/h, for the isotope's tabulated quadrupole moment Q (Stone, IAEA, INDC(NDS)-0833, 2021)."], "caution": "Some of these results are doubtful; see the notes after them.", "structure": {"cell": {"a": 4.185, "c": 16.723}, "sites": [["La", "3a", 0, 0, 0], ["Cu", "3a", 0, 0, 0.5005], ["Ga", "3a", 0, 0, 0.2087], ["Al", "3a", 0, 0, 0.7968]], "relaxed_in": "r²SCAN", "starting_structure": "a calculated one from the Alexandria database"}, "values": {"sites": {"La": {"Vzz_1e21_V_per_m2": 0.0}, "Cu": {"Vzz_1e21_V_per_m2": 0.24, "asymmetry": 0.0, "Vzz_axis": "along c", "isotope": "63Cu", "quadrupole_coupling_size_MHz": 1.29, "highest_NQR_line_MHz": 0.643}, "Ga": {"Vzz_1e21_V_per_m2": 0.27, "asymmetry": 0.0, "isotope": "69Ga", "quadrupole_coupling_size_MHz": 1.12, "highest_NQR_line_MHz": 0.558}, "Al": {"Vzz_1e21_V_per_m2": -0.13, "asymmetry": 0.0, "isotope": "27Al", "quadrupole_coupling_size_MHz": 0.474, "highest_NQR_line_MHz": 0.142}}}, "ground_state": {"method": "r²SCAN", "program": "dft", "energy_above_hull_meV_per_atom": 102, "magnetic_order": "none"}, "notes_on_the_results": {"notes": ["By Löwdin's projections, Cu's d orbitals hold 9.69 electrons, and dxy + dx²−y² − (dxz + dyz)/2 − dz² is −0.06, with z along the axis of Vzz. These counts move charge from anions to cations, so they compare only between sites with like neighbours, and to about 0.03 electron. A positive imbalance makes Vzz more positive, but uneven p orbitals, which aren't counted, often outweigh it.", "At La, Vzz is under 0.005 in size, and is counted as zero.", "At Ga and Al, a coarser mesh of k-points may change the gradient by up to a quarter, or by 0.04 × 10²¹ V/m² where it is small."]}, "run_times": {"this_property": ["r²SCAN single point with electric field gradients, 2 runs (4 atoms): 17 s (5,324 k-points) and 23 s (12,544 k-points) on 16 vCPUs (AMD EPYC).", "r²SCAN single point (4 atoms, 2,560 k-points): 44 s on 4 vCPUs (Intel Xeon).", "Together these used 14 vCPU-minutes."]}}